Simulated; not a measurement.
{"formula": "HfGa2Al", "space_group": "I4/mmm", "property": "plasma frequency and Fermi velocity", "method": {"name": "r²SCAN", "program": "The DFT code and BoltzTraP2 26.3.1", "known_error": "In our tests on 28 metals, its plasma frequencies missed the measured ones by 13% in the median and were mostly too high, most of all in the magnets Fe and FeSn, at 1.7 and 2.6 times the measured."}, "notes": ["BoltzTraP2 interpolated the bands from 278 irreducible k-points. The sums over the Fermi surface are at 300 K, without spin–orbit coupling. The plasma frequency is Drude's, unscreened. All electrons are taken to have one mean free path λ, which isn't calculated. Correlations that make electrons heavier are left out."], "values": {"plasma_frequency_eV": 5.3, "rms_fermi_velocity_1e5_m_per_s": 8.31, "resistivity_times_mean_free_path_1e-16_ohm_m2": 15.2, "lowest_plasma_frequency_eV": 5.13, "highest_plasma_frequency_eV": 5.38, "resistivity_times_mean_free_path_along_best_axis_1e-16_ohm_m2": 14.9, "resistivity_times_mean_free_path_along_worst_axis_1e-16_ohm_m2": 15.3}, "structure": {"cell": {"a": 3.896, "c": 8.805}, "sites": [["Hf", "2a", 0, 0, 0], ["Ga", "4d", 0, 0.5, 0.25], ["Al", "2b", 0, 0, 0.5]], "relaxed_in": "r²SCAN", "starting_structure": "a calculated one from the Open Quantum Materials Database"}, "ground_state": {"method": "r²SCAN", "program": "dft", "energy_above_hull_meV_per_atom": 71, "magnetic_order": "none"}, "notes_on_the_results": {"notes": ["The plasma frequency is 5.38 eV in the ab plane and 5.13 along c, with a root mean square of 5.30. On their own k-mesh, these sums have 0.26 states per eV and atom at the Fermi level.", "The resistivity times λ is 15.3 × 10⁻¹⁶ Ω m² in the ab plane and 14.9 along c, with a harmonic mean of 15.2.", "The remaining notes are on the crystal's structure and ground state.", "The crystal lies 71 meV per atom above another structure of this formula, one built by analogy with a form of ZrGa₂Al, in space group I-4m2."]}, "run_times": {"this_property": ["r²SCAN single point with band energies, 3 runs (4 atoms, 600 k-points): from 9 s (bands at 114 k-points) to 14 s (bands at 320 k-points) on 4 vCPUs (Intel Xeon), summing to 36 s.", "BoltzTraP2, band interpolation and Boltzmann transport, 2 runs (4 atoms, 3 bands): 8 s (114 irreducible k-points) and 8 s (278 irreducible k-points) on 4 vCPUs (Intel Xeon).", "Together these used 3.5 vCPU-minutes."]}}